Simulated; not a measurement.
{"formula": "Mg3(PO4)2", "space_group": "P-1", "property": "effective masses", "method": {"name": "r²SCAN without spin–orbit coupling or phonons, as the bare bands' conductivity masses, averaged over each edge's carriers at 300 K", "program": "The DFT code and BoltzTraP2 26.3.1", "known_error": "We have no test on bands as narrow as its holes', whose masses depend strongly on the functional, and whose real carriers often hop as small polarons, while in our tests the electrons' masses of 12 semiconductors were 8% off HSE06's."}, "notes": ["A carrier's mass is the harmonic mean over directions.", "The distance to the next band is the least at one k-point, among the states within 0.1 eV of the edge.", "A density-of-states mass gives the effective density of states at 300 K, and can lie under the conductivity mass where a band isn't parabolic.", "Values are capped at 50 mₑ. A heavier mass is only rough, and the interpolation's noise can make it far too light.", "Coordinates of k are in the reciprocal axes of the conventional cell.", "The remaining notes are on the crystal's structure and ground state.", "A real form can lie above another if it is made at high pressure or temperature. DFT can also misrank two forms, as r²SCAN puts rutile above anatase, and hcp Co above bcc.", "The gap in r²SCAN is typically 20 to 30% too narrow, by our tests."], "structure": {"cell": {"a": 8.51, "b": 8.986, "c": 9.317, "alpha": 115.93, "beta": 91.43, "gamma": 114.43}, "sites": [["Mg", "2i", 0.0153, 0.392, 0.3219], ["Mg", "2i", 0.094, 0.0217, 0.7617], ["Mg", "2i", 0.0983, 0.6925, 0.1739], ["Mg", "2i", 0.4022, 0.3181, 0.3395], ["Mg", "2i", 0.4226, 0.2004, 0.6273], ["Mg", "2i", 0.4826, 0.2068, 0.9439], ["P", "2i", 0.1709, 0.3219, 0.5937], ["P", "2i", 0.23, 0.9338, 0.05], ["P", "2i", 0.2638, 0.4272, 0.0984], ["P", "2i", 0.3225, 0.8104, 0.5525], ["O", "2i", 0.0652, 0.2333, 0.4169], ["O", "2i", 0.0903, 0.4288, 0.7179], ["O", "2i", 0.0995, 0.443, 0.0523], ["O", "2i", 0.1207, 0.947, 0.1815], ["O", "2i", 0.1223, 0.8709, 0.8815], ["O", "2i", 0.1722, 0.6388, 0.5471], ["O", "2i", 0.1744, 0.169, 0.6271], ["O", "2i", 0.2542, 0.4049, 0.2534], ["O", "2i", 0.2705, 0.2612, 0.9568], ["O", "2i", 0.2877, 0.7908, 0.0435], ["O", "2i", 0.2958, 0.8192, 0.3933], ["O", "2i", 0.3428, 0.9979, 0.6989], ["O", "2i", 0.3685, 0.4408, 0.5966], ["O", "2i", 0.3952, 0.1274, 0.1108], ["O", "2i", 0.4346, 0.6093, 0.1428], ["O", "2i", 0.4992, 0.8019, 0.5702]], "relaxed_in": "r²SCAN", "starting_structure": "a calculated one from the Materials Project"}, "values": {"electron_mass_mₑ": 0.48, "electron_masses_by_direction_mₑ": {"at 16° from [10−1]": 0.47, "at 13° from the normal to the ac plane": 0.49, "at 12° from [101]": 0.5}, "electron_density_of_states_mass_mₑ": 0.48, "effective_density_of_conduction_states_at_300_K_per_cm3": 8.3e+18, "conduction_bottom_at": "Γ", "distance_to_the_next_conduction_band_eV": 1.98, "hole_mass_mₑ": 28, "hole_masses_by_direction_mₑ": {"at 6° from [10−1]": 17, "at 10° from the normal to the ac plane": 34, "at 11° from [101]": "over 50"}, "hole_density_of_states_mass_mₑ": 20, "effective_density_of_valence_states_at_300_K_per_cm3": 2.2e+21, "valence_top_at": "zone-boundary point k = (0, 0, 0.5)", "distance_to_the_next_valence_band_eV": 0.0}, "ground_state": {"method": "r²SCAN", "program": "dft", "energy_above_hull_meV_per_atom": 15, "magnetic_order": "none"}, "notes_on_the_results": {"notes": ["Holes, whose edge lies at the zone-boundary point k = (0, 0, 0.5): 16.9 mₑ at 6° from [10−1], 34.1 at 10° from the normal to the ac plane and 51 at 11° from [101], with a harmonic mean of 27.8. Their density-of-states mass, with all bands and valleys, is 20.0 mₑ. At the edge's own wavevector, the next band lies 0.10 eV lower. Among the states within 0.1 eV of the edge, that vertical distance falls to zero.", "The remaining notes are on the crystal's structure and ground state.", "The crystal lies 15 meV per atom above another structure of this formula, a measured one (COD 2017953) in space group P2_1/c."]}, "run_times": {"this_property": ["r²SCAN single point with band energies, 5 runs (52 atoms, 3×3×3 k-mesh): from 33 s (bands at 61 k-points) to 89 s (bands at 320 k-points) on 16 vCPUs (AMD EPYC), summing to 5.6 min.", "BoltzTraP2, band interpolation and Boltzmann transport (52 atoms, 12 bands, 574 irreducible k-points): 7 s on 4 vCPUs (AMD EPYC).", "Together these used 91 vCPU-minutes."]}}